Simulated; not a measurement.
{"formula": "W2Rh", "space_group": "I4/mmm", "property": "electric field gradients and quadrupole couplings", "method": {"name": "r²SCAN", "program": "dft", "known_error": "In our tests on 74 crystals, 83 quadrupole couplings of various elements lay typically 10% from the measured ones, and within 25% four times in five, though small ones can be far off."}, "notes": ["The gradients are for atoms at rest. Vzz is the tensor's principal value of largest size.", "Spin–orbit coupling is left out, which can move the gradients at and beside W. In our tests it moved some heavy elements' by next to nothing, and Bi's in Bi₂Se₃ by over half.", "We haven't compared a gradient at W with measurement, so the known error doesn't cover it."], "caution": "Some of these results are doubtful; see the notes after them.", "structure": {"cell": {"a": 2.718, "c": 12.275}, "sites": [["W", "4e", 0, 0, 0.3406], ["Rh", "2a", 0, 0, 0]], "relaxed_in": "r²SCAN", "starting_structure": "a calculated one from the Alexandria database"}, "values": {"sites": {"W": {"Vzz_1e21_V_per_m2": -4.23, "asymmetry": 0.0}, "Rh": {"Vzz_1e21_V_per_m2": -3.22, "asymmetry": 0.0, "Vzz_axis": "along c"}}}, "ground_state": {"method": "r²SCAN", "program": "dft", "energy_above_hull_meV_per_atom": 110, "magnetic_order": "none"}, "notes_on_the_results": {"notes": ["By Löwdin's projections, Rh's d orbitals hold 8.21 electrons, and dxy + dx²−y² − (dxz + dyz)/2 − dz² is 0.00, with z along the axis of Vzz. These counts move charge from anions to cations, so they compare only between sites with like neighbours, and to about 0.03 electron. A positive imbalance makes Vzz more positive, but uneven p orbitals, which aren't counted, often outweigh it.", "At W, a coarser mesh of k-points may change the gradient by up to a quarter, or by 0.04 × 10²¹ V/m² where it is small."]}, "run_times": {"this_property": ["r²SCAN single point with electric field gradients (3 atoms, 24,696 k-points): 15 s on 16 vCPUs (AMD EPYC).", "r²SCAN single point with electric field gradients (3 atoms, 9,000 k-points): 15 s on 4 vCPUs (AMD EPYC).", "r²SCAN single point (3 atoms, 4,608 k-points): 11 s on 4 vCPUs (AMD EPYC).", "Together these used 5.7 vCPU-minutes."]}}